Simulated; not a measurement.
{"formula": "NbSbO5", "space_group": "C2/c", "property": "band gap under pressure", "method": {"name": "r²SCAN, from cells of slightly less and more volume with the shape and atoms relaxed, at 0 K", "program": "dft", "known_error": "In our tests of r²SCAN on nine mostly stiff crystals without moments, the gap's dE/d ln V was on average 1.0 eV from the measured one and its dE/dP 7 meV per GPa, though a soft crystal's error per GPa can be many times that."}, "notes": ["The slopes leave out spin–orbit coupling, which can change them.", "The remaining notes are on the crystal's structure and ground state.", "The gap in r²SCAN is typically 20 to 30% too narrow, by our tests."], "caution": "The crystal's structure or ground state is in some doubt; see the notes after the results.", "values": {"gap_slope_with_pressure_meV_per_GPa": 37.4, "gap_slope_with_log_volume_eV": -7.48, "least_direct_gap_slope_with_log_volume_eV": -5.41, "hydrostatic_bulk_modulus_GPa": 200}, "structure": {"cell": {"a": 8.438, "b": 6.194, "c": 7.24, "beta": 115.18}, "sites": [["Nb", "4e", 0, 0.4706, 0.25], ["Sb", "4a", 0, 0, 0], ["O", "4e", 0, 0.1238, 0.25], ["O", "8f", 0.0139, 0.3111, 0.9551], ["O", "8f", 0.2472, 0.4673, 0.3657]], "relaxed_in": "r²SCAN", "starting_structure": "a calculated one from the Alexandria database"}, "ground_state": {"method": "r²SCAN", "program": "dft", "energy_above_hull_meV_per_atom": 23, "band_gap_eV": 2.72, "band_gap_with_spin_orbit_eV": 2.73, "magnetic_order": "none"}, "notes_on_the_results": {"notes": ["With 2% less and more volume (steps of 0.02 in ln V), and the shape and atoms relaxed, the pressure changes by +4.30 and −3.71 GPa, which is a bulk modulus of 200 GPa. Each 1% of volume changes a by 0.33%, b by 0.29% and c by 0.47%, and the angles too.", "The r²SCAN gap changes by +151 meV when squeezed and by −148 meV when stretched, so dE/d ln V is −7.48 eV and dE/dP is 37.4 meV per GPa.", "The least direct gap changes by +108 meV when squeezed and by −109 meV when stretched, so its dE/d ln V is −5.41 eV and its dE/dP is 27.0 meV per GPa.", "The remaining notes are on the crystal's structure and ground state.", "The crystal lies 23 meV per atom above another structure of this formula, one from our own calculations in space group P-1."]}, "run_times": {"this_property": ["r²SCAN relaxation in a fixed cell, 7 runs (14 atoms, 245 k-points): from 12 s (2 steps) to 24 s (5 steps) on 16 vCPUs (AMD EPYC), summing to 2.1 min.", "r²SCAN single point with band energies, 3 runs (14 atoms, 60 k-points, bands at 45 k-points): 11 to 14 s each on 4 vCPUs (AMD EPYC), summing to 39 s.", "Together these used 36 vCPU-minutes."]}}